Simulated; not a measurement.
{"formula": "NaSbS2", "space_group": "C2/c", "property": "point defect", "of": {"defect": "S on Sb's site"}, "method": {"name": "r²SCAN supercell at one k-point, searched from several starting structures in PBEsol, corrected for its size, and set against HSE06's band edges", "program": "VASP 6.6.1, with our DFT code for the band edges and the permittivity, and pydefect 0.10.1 for the correction", "known_error": "This sort of defect wasn't checked systematically, but donors' levels deeper than 0.1 eV were 0.4 eV from measured ones on average, and anion vacancies' 0.6 eV; formation energies were 0.5 eV off for Schottky and Frenkel pairs, nearly all in halides, and a like calculation of neutral oxygen vacancies was 0.8 eV off."}, "notes": ["Charges from +1 to −1 were calculated, in a supercell of 48 atoms whose images lie 10.8 Å apart. There, at one mean-value k-point, away from Γ, VASP relaxed twelve defect structures with PBEsol, and then, with r²SCAN, the best at each charge that the defect held. A relaxation stops, often at its first step in the second functional, once it is predicted to gain under 4 meV more in the first or 8 meV in the second, and that gain is counted. One that runs out of steps may have up to 50 meV left. The size correction (after Kumagai and Oba) uses a static permittivity of 9 to 54 by axis.", "Only the nearest neighbours are listed, so longer bonds may be left out.", "The remaining notes are on the crystal's structure and ground state.", "The gap in r²SCAN is typically 20 to 30% too narrow, by our tests."], "structure": {"cell": {"a": 8.285, "b": 8.328, "c": 6.863, "beta": 124.58}, "sites": [["Na", "4e", 0, 0.1343, 0.25], ["Sb", "4e", 0, 0.6015, 0.25], ["S", "8f", 0.2213, 0.4114, 0.2407]], "relaxed_in": "r²SCAN", "starting_structure": "a measured one from the Crystallography Open Database"}, "values": {"host_band_gap_eV": 1.57, "stable_charges": [1, -1], "further_charges_may_be_stable": true, "transition_levels": [{"charges": "+1/-1", "above_valence_band_eV": 0.15, "below_conduction_band_eV": 1.42}], "formation_energy_with_fermi_level_at_valence_band_top_eV": {"+1": 0.57, "0": 0.74, "-1": 0.87}, "formation_energy_with_fermi_level_in_mid_gap_eV": 0.08, "growth_for_these_energies": {"favours_the_defect": "most", "chemical_potentials_from_elements_at_0_K_eV": {"S": 0.0, "Sb": -1.09}, "in_equilibrium_with": ["elemental S", "solid Na₃SbS₄"]}, "opposite_growth": {"chemical_potentials_from_elements_at_0_K_eV": {"S": -0.78, "Sb": 0.0}, "in_equilibrium_with": ["elemental Sb", "solid Na₃SbS₃ (structure by analogy)"], "adds_to_formation_energy_eV": 1.86}, "capture_of_a_carrier": {"charge_before": 1, "captures": "electron", "zero_phonon_line_eV": 1.4, "relaxation_energy_eV": 1.08, "mean_phonon_energy_meV": 14, "huang_rhys_factor": 76.8, "classical_barrier_to_nonradiative_capture_eV": 0.02, "emission_peak_if_radiative_eV": null, "emission_width_at_300_K_eV": null}}, "ground_state": {"method": "r²SCAN", "program": "our DFT code", "energy_above_hull_meV_per_atom": 0, "magnetic_order": "none"}, "notes_on_the_results": {"notes": ["Aligned by the mean electrostatic potential, HSE06's valence-band top lies 0.24 eV below r²SCAN's, and its conduction-band bottom 0.16 eV above r²SCAN's, whose gap is 1.18 eV with the supercell's settings. These values leave out spin–orbit coupling, which narrows the ground state's gap by 0.05 eV. Unless it is said below, a deep level stays put while those edges move, so its depth changes by that edge's shift.", "The level (+1/−1) takes more than one electron at once, but there the charge 0 lies 0.02 eV higher, so near that a negative U isn't shown.", "At a charge of +1, it has 3 S at 2.02 to 2.23 Å, where Sb had 4 S at 2.45 to 2.78 Å (of which 1 S is now 3.27 Å away), and lies 0.7 Å off the site. At a charge of −1, it has 2 S at 2.07 Å, where Sb had 4 S at 2.45 to 2.78 Å (of which 2 S are now 3.39 to 3.48 Å away), and lies 0.7 Å off the site, and one S atom has moved 0.7 Å away from the defect's site.", "At a charge of +1 the defect can capture an electron from the conduction-band bottom, which frees 1.40 eV. The atoms then move, by 5.9 amu^½ Å in mass-weighted distance, and give 1.08 eV to phonons, so the emission peaks at 0.32 eV. Of that relaxation, 0.13 eV is the correction for the cell's size, mostly for the ions' polarisation beyond it. The motion and its forces are only those within the cell. By the forces that set off that motion, the phonons' mean energy is 14 meV, and so the Huang–Rhys factor is 77. That makes the band 0.29 eV wide at half its height in the cold, and 0.56 eV at 300 K. The two states' parabolas cross 0.02 eV up, which is the classical barrier to capture without light. Any error in HSE06's gap passes into these energies. This capture is at the level (+1/0), 0.18 eV above the valence-band top and 1.40 eV below the conduction-band bottom. That isn't among the levels above, since the state at a charge of 0 misses being stable by 0.02 eV where it comes nearest. In that state, with one unpaired electron and 46% of the atoms' spin on one S, it has 2 S at 2.02 Å, where Sb had 4 S at 2.45 to 2.78 Å (of which 2 S are now 3.06 Å away), and lies 0.5 Å off the site. Stiff modes rule the phonons' mean energy, so the Huang–Rhys factor is a lower bound. By these energies so much of what the capture frees goes to phonons that it would hardly give light, so its peak and width are only for information. In our tests in GaN, this method's emission peaks were 0.15 to 0.9 eV too low.", "With the Fermi level less than 0.70 eV below the conduction-band bottom its energy is below zero, so it would form until it had pushed the Fermi level back.", "The remaining notes are on the crystal's structure and ground state.", "The crystal's relaxation began in space group P-1 with 8 atoms in the primitive cell, and ended within 0.03 Å of the higher symmetry of space group C2/c."]}, "run_times": {"this_property": ["Our DFT code, r²SCAN single point, 2 runs (8 atoms): 5 s (4×4×4 k-mesh) and 21 s (240 k-points) on 4 vCPUs (Intel Xeon 6975P-C).", "Our DFT code, r²SCAN single point with band energies, 2 runs (8 atoms): 7 s (100 k-points, bands at 4 k-points) and 15 s (4×4×4 k-mesh, bands at 198 k-points) on 4 vCPUs (Intel Xeon 6975P-C).", "Our DFT code, HSE06 single point with band energies (8 atoms, 100 k-points, bands at 2 k-points): 1.7 min on 16 vCPUs (AMD EPYC).", "Our DFT code, r²SCAN DFPT Γ-point phonons, permittivity and Born charges with their ground state (8 atoms, 150 k-points, 448-point k-mesh for the density and further k-points of its own for the field's response): 2.0 min on 16 vCPUs (AMD EPYC).", "pydefect, finite-size charge corrections, 11 runs: 2 to 3 s each on 4 vCPUs (AMD EPYC), summing to 28 s.", "Its runs, timed or not, include those on the perfect crystal, and any on an element, but not those behind its hull of competing phases."]}}